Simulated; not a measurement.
{"formula": "Sn2S3", "space_group": "Pnma", "property": "lattice thermal conductivity", "of": {"temperature_K": 600}, "method": {"name": "the phonons' Boltzmann equation with three-phonon, four-phonon and isotope scattering, and wave-like tunnelling between branches, on forces from r²SCAN+rVV10", "program": "The DFT code, phono3py 4.13 and FourPhonon 1.3, with our own scripts for the force constants", "known_error": "In our test of r²SCAN+rVV10 near 300 K on 14 crystals of layers or chains, and none of molecules, it was typically a factor of 1.4 from the measured value, and mostly too high."}, "notes": ["The conductivity is a mean over directions, for the perfect lattice as it is at 0 K, whether or not that survives to this temperature.", "The force constants were fitted to the forces in 70 randomly displaced supercells, with Born charges found by perturbation theory with r²SCAN.", "The strongest bonds set the cubic forces' share, which says little of a loosely held atom.", "The carriers' medians are weighted by the heat that each mode carries, and that of the free path needn't be the product of the other two. These medians follow whichever modes still carry the heat, so more scattering can raise them.", "Branches are counted from the lowest at each wavevector.", "The phonons' mesh has 315 wavevectors, and a listed mode's share of the heat is that of all its equivalent wavevectors together. The modes nearest Γ also stand for the longer waves that the mesh misses, so their shares, and those of the lowest frequencies, depend on the mesh. The four-phonon rates are sampled at random, so the lifetime and share of a mode that is scattered mostly that way can be far off.", "Tunnelling between branches is in the conductivity, and is left out of the shares of the heat and of the medians. Tunnelling isn't calculated again for any figure in grains, with one isotope or without four-phonon scattering.", "The grains' walls are taken to scatter every phonon.", "Wavevectors q are in the reciprocal axes of the conventional cell.", "The values leave out spin–orbit coupling."], "caution": "Some of these results are doubtful; see the notes after them.", "structure": {"cell": {"a": 8.974, "b": 3.758, "c": 14.084}, "sites": [["Sn", "4c", 0.0213, 0.25, 0.1682], ["Sn", "4c", 0.163, 0.25, 0.5517], ["S", "4c", 0.0199, 0.25, 0.3935], ["S", "4c", 0.1633, 0.25, 0.996], ["S", "4c", 0.2844, 0.25, 0.7122]], "relaxed_in": "r²SCAN+rVV10", "starting_structure": "a measured one from the Crystallography Open Database"}, "values": {"conductivity_W_per_m_K": 1.1, "conductivity_by_axis_W_per_m_K": {"a": null, "b": 2.2, "c": null}, "isotopically_pure_conductivity_W_per_m_K": 1.1, "conductivity_in_100_nm_grains_W_per_m_K": 0.96, "lattice_thermal_diffusivity_mm2_per_s": 0.63, "isochoric_heat_capacity_MJ_per_m3_K": 1.71, "heat_carriers": {"median_free_path_nm": 6.3, "median_speed_km_per_s": 1.8, "median_lifetime_ps": 3.5, "percent_of_heat_capacity_that_carries_half_the_heat": 2.1}, "frequency_below_which_heat_is_carried_cm-1": {"50%": 48, "90%": 124}, "percent_of_heat_by_frequency_cm-1": {"0 to 25": 25, "25 to 50": 26, "50 to 75": 15, "75 to 100": 18, "100 to 125": 7, "125 to 150": 3, "150 to 175": 1, "175 to 200": 0, "200 to 225": 2, "over 225": 3}, "percent_of_heat_by_branch": {"1": 17, "2": 15, "3": 10, "4": 2, "5": 6, "6": 3, "7 to 60": 47}, "modes_that_carry_the_most_heat": [{"branch": 3, "at": "q = (0, 1/15, 0)", "equivalent_wavevectors": 2, "frequency_cm-1": 27, "speed_km_per_s": 4.3, "lifetime_ps": 14, "percent_of_heat": 2.9}, {"branch": 3, "at": "q = (1/7, 1/15, 0)", "equivalent_wavevectors": 4, "frequency_cm-1": 33, "speed_km_per_s": 3.9, "lifetime_ps": 8.3, "percent_of_heat": 2.5}, {"branch": 1, "at": "q = (0, 1/15, 0)", "equivalent_wavevectors": 2, "frequency_cm-1": 12, "speed_km_per_s": 2.1, "lifetime_ps": 48, "percent_of_heat": 2.3}, {"branch": 1, "at": "q = (0, 0, 1/3)", "equivalent_wavevectors": 2, "frequency_cm-1": 15, "speed_km_per_s": 1.8, "lifetime_ps": 36, "percent_of_heat": 2.0}, {"branch": 1, "at": "q = (1/7, 1/15, 0)", "equivalent_wavevectors": 4, "frequency_cm-1": 13, "speed_km_per_s": 2.0, "lifetime_ps": 27, "percent_of_heat": 1.9}, {"branch": 3, "at": "q = (1/7, 0, 0)", "equivalent_wavevectors": 2, "frequency_cm-1": 14, "speed_km_per_s": 2.6, "lifetime_ps": 30, "percent_of_heat": 1.9}, {"branch": 2, "at": "q = (1/7, 0, 0)", "equivalent_wavevectors": 2, "frequency_cm-1": 13, "speed_km_per_s": 2.5, "lifetime_ps": 31, "percent_of_heat": 1.8}, {"branch": 2, "at": "q = (1/7, 1/15, 0)", "equivalent_wavevectors": 4, "frequency_cm-1": 16, "speed_km_per_s": 1.9, "lifetime_ps": 24, "percent_of_heat": 1.7}], "heat_capacity_weighted_anharmonic_linewidth_percent_of_frequency": 5.3, "cubic_forces_at_classical_thermal_displacements_percent_of_harmonic": 23, "four_phonon_percent_of_heat_carrying_phonons_scattering": 17, "tunnelling_percent_of_conductivity": 19}, "ground_state": {"method": "r²SCAN+rVV10", "program": "dft", "energy_above_hull_meV_per_atom": 0, "magnetic_order": "none"}, "notes_on_the_results": {"notes": ["The lowest value by direction isn't settled, since much of it is tunnelling between modes, which this method overestimates across weakly bound layers or chains. So only the highest counts as a value. The middle principal value, 0.58, may be too high, since 33% of it is tunnelling between modes, which this method overestimates across weakly bound chains or molecules.", "The conductivity would be 24% higher without four-phonon scattering, and 5% lower in the relaxation-time approximation.", "Our own correction for the longest sound waves, which phono3py's mesh samples poorly, gives 9% of the conductivity.", "At 600 K its phonons are strongly damped. Heat then also shifts their frequencies, which is left out, and can change the value by a third or more.", "A separate calculation of its harmonic spectrum, by frozen waves, found no imaginary mode at its own wavevectors.", "The remaining notes are on the crystal's structure and ground state.", "At its size, the gap in r²SCAN+rVV10 is typically 20 to 40% too narrow, by our tests, and can be under half the real one."]}, "run_times": {"this_property": ["Drawing of randomly displaced supercells: 2 s on 4 vCPUs (AMD EPYC).", "r²SCAN+rVV10 single point, 74 runs: from 9 s (60 atoms, 5 k-points) to 51 s (100 atoms, 12 k-points) on 16 vCPUs, summing to 24 min.", "r²SCAN DFPT permittivity and Born charges with their ground state (20 atoms, 48 k-points, further k-points of its own for the field's response): 86 s on 16 vCPUs (AMD EPYC).", "phono3py and FourPhonon, phonon Boltzmann transport with three-phonon scattering and randomly sampled four-phonon processes, after a fit of force constants to given forces (20 atoms, 315 three-phonon q-points): 2.9 min on 16 vCPUs (Intel Xeon).", "Together these used 7.7 vCPU-hours."]}}